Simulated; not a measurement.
{"formula": "C16H15N3O5", "space_group": "P-1", "property": "Bader charges", "method": {"name": "r²SCAN+rVV10, with Bader's analysis of the density", "program": "our DFT code", "known_error": "In our tests on over 100 crystals, our DFT code's and VASP's mean charges of an element differed by 0.01 e in the median, and by about 0.3 e at most, in perchlorates, where our DFT code's match a calculation with all the electrons."}, "notes": ["Sites are numbered by element in the order of the structure's list, and are given only where an element's atoms differ by 0.05 e or more.", "A Bader charge is not an oxidation state: in a salt it's usually smaller, and in an alloy it also counts how the atoms share the space.", "Our own script averages the atoms' charges, and gives any maximum of the density on a bond between two like atoms of a non-metal or metalloid to those atoms."], "caution": "The crystal's structure or ground state is in some doubt; see the notes after the results.", "values": {"mean_charges_e": {"C": 0.31, "H": 0.13, "O": -0.91, "N": -0.78}, "charges_of_unlike_sites_e": {"C1": 0.05, "C2": 1.15, "C3": 1.62, "C4": 0.1, "C5": 0.45, "C6": -0.01, "C7": -0.04, "C8": 0.0, "C9": 0.18, "C10": -0.02, "C11": 0.2, "C12": 0.0, "C13": -0.01, "C14": 0.41, "C15": 0.86, "C16": -0.02, "H1": 0.53, "H2": 0.08, "H3": 0.12, "H4": 0.07, "H5": 0.08, "H6": 0.51, "H7": 0.11, "H8": 0.03, "H9": 0.07, "H10": 0.07, "H11": 0.08, "H12": 0.07, "H13": 0.03, "H14": 0.03, "H15": 0.06, "O1": -1.25, "O2": -1.18, "O3": -0.49, "O4": -0.49, "O5": -1.15, "N1": -1.34, "N2": 0.37, "N3": -1.35}, "mean_basin_volumes_Å3": {"C": 9.1, "H": 5.8, "O": 16.0, "N": 15.4}}, "structure": {"cell": {"a": 8.145, "b": 8.351, "c": 11.735, "alpha": 81.17, "beta": 71.32, "gamma": 76.14}, "sites": [["C", "2i", 0.0767, 0.4978, 0.3288], ["C", "2i", 0.0897, 0.1788, 0.6198], ["C", "2i", 0.1542, 0.3207, 0.3228], ["C", "2i", 0.1219, 0.4585, 0.6505], ["C", "2i", 0.1705, 0.6144, 0.3205], ["C", "2i", 0.1639, 0.4601, 0.7684], ["C", "2i", 0.1776, 0.3164, 0.8461], ["C", "2i", 0.1836, 0.6057, 0.8019], ["C", "2i", 0.1949, 0.2934, 0.598], ["C", "2i", 0.2135, 0.316, 0.9543], ["C", "2i", 0.2167, 0.6028, 0.9113], ["C", "2i", 0.2352, 0.4598, 0.988], ["C", "2i", 0.363, 0.5975, 0.3001], ["C", "2i", 0.4086, 0.105, 0.2751], ["C", "2i", 0.3755, 0.2462, 0.5419], ["C", "2i", 0.4078, 0.0311, 0.1661], ["H", "2i", 0.0452, 0.9532, 0.6116], ["H", "2i", 0.1618, 0.2018, 0.8222], ["H", "2i", 0.1724, 0.72, 0.7448], ["H", "2i", 0.1792, 0.5549, 0.5867], ["H", "2i", 0.2234, 0.2023, 1.0123], ["H", "2i", 0.2676, 0.9629, 0.5673], ["H", "2i", 0.2628, 0.4633, 0.0717], ["H", "2i", 0.2735, 0.0295, 0.1677], ["H", "2i", 0.3373, 0.0439, 0.3588], ["H", "2i", 0.3835, 0.6974, 0.3404], ["H", "2i", 0.421, 0.4787, 0.338], ["H", "2i", 0.431, 0.6074, 0.2031], ["H", "2i", 0.4731, 0.0979, 0.0828], ["H", "2i", 0.4807, 0.9031, 0.1659], ["H", "2i", 0.5423, 0.1011, 0.2769], ["O", "2i", 0.0621, 0.2167, 0.3603], ["O", "2i", 0.0886, 0.7775, 0.3325], ["O", "2i", 0.1848, 0.8875, 0.8909], ["O", "2i", 0.2719, 0.7517, 0.0408], ["O", "2i", 0.3289, 0.2813, 0.2723], ["N", "2i", 0.1389, 0.0207, 0.599], ["N", "2i", 0.226, 0.7582, 0.95], ["N", "2i", 0.4734, 0.7913, 0.5065]], "relaxed_in": "r²SCAN+rVV10", "starting_structure": "a measured one from the Crystallography Open Database"}, "ground_state": {"method": "r²SCAN+rVV10", "program": "our DFT code", "energy_above_hull_meV_per_atom": 320, "magnetic_order": "none"}, "notes_on_the_results": {"notes": ["The remaining notes are on the crystal's structure and ground state.", "Its volume ends 8% smaller than in the measured structure from which it began. The calculation leaves out thermal and zero-point expansion.", "In our tests on crystals of molecules, so narrow a gap in r²SCAN+rVV10 was typically 25 to 40% narrower than HSE06's, which may itself be too narrow."]}, "run_times": {"this_property": ["Our DFT code, r²SCAN+rVV10 single point with Bader charges (78 atoms, 60 k-points): 92 s on 16 vCPUs (Intel Xeon)."]}}